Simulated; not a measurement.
{"formula": "ScSe2I2", "space_group": "P-1", "property": "electric field gradients and quadrupole couplings", "method": {"name": "r²SCAN+rVV10", "program": "dft", "known_error": "In our tests on 74 crystals, 83 quadrupole couplings of various elements lay typically 10% from the measured ones, and within 25% four times in five, though small ones can be far off."}, "notes": ["The gradients are for atoms at rest. Vzz is the tensor's principal value of largest size. A coupling is the size of eQVzz/h, for the isotope's tabulated quadrupole moment Q (Stone, IAEA, INDC(NDS)-0833, 2021). A site's number counts its element's sites in the structure's order.", "Spin–orbit coupling is left out, which can move the gradients at and beside I. In our tests it moved some heavy elements' by next to nothing, and Bi's in Bi₂Se₃ by over half."], "caution": "Some of these results are doubtful; see the notes after them.", "structure": {"cell": {"a": 7.453, "b": 7.679, "c": 7.81, "alpha": 62.24, "beta": 86.68, "gamma": 61.21}, "sites": [["Sc", "2i", 0.1528, 0.1892, 0.4971], ["Se", "2i", 0.0587, 0.335, 0.7814], ["Se", "2i", 0.2268, 0.5401, 0.4283], ["I", "2i", 0.1664, 0.7709, 0.7663], ["I", "2i", 0.41, 0.0809, 0.234]], "relaxed_in": "r²SCAN+rVV10", "starting_structure": "a calculated one from the Alexandria database"}, "values": {"sites": {"Sc": {"Vzz_1e21_V_per_m2": 0.6, "asymmetry": 0.35, "isotope": "45Sc", "quadrupole_coupling_size_MHz": 3.2, "highest_NQR_line_MHz": 0.678}, "Se1": {"Vzz_1e21_V_per_m2": -39.9, "asymmetry": 0.79}, "Se2": {"Vzz_1e21_V_per_m2": -37.8, "asymmetry": 0.85}, "I1": {"Vzz_1e21_V_per_m2": -16.1, "asymmetry": 0.74, "Vzz_axis": "at 88° to its shortest bond (to Sc)", "isotope": "127I", "quadrupole_coupling_size_MHz": 268, "highest_NQR_line_MHz": 73.9}, "I2": {"Vzz_1e21_V_per_m2": -20.0, "asymmetry": 0.42, "Vzz_axis": "at 87° to its shortest bond (to Sc)", "isotope": "127I", "quadrupole_coupling_size_MHz": 333, "highest_NQR_line_MHz": 96.9}}}, "ground_state": {"method": "r²SCAN+rVV10", "program": "dft", "energy_above_hull_meV_per_atom": 88, "magnetic_order": "none"}, "notes_on_the_results": {"notes": ["By Löwdin's projections, I1's p orbital along the axis of Vzz holds 1.87 electrons, and the two across it 1.74 each on average; I2's p orbital along the axis of Vzz holds 1.89 electrons, and the two across it 1.74 each on average. These counts move charge from anions to cations, so they compare only between sites with like neighbours, and to about 0.03 electron. In our tests an imbalance of under 0.2 electron followed the gradient poorly.", "Where the asymmetry is near 1, Vzz's sign and axis say little.", "The remaining notes are on the crystal's structure and ground state.", "At its size, the gap in r²SCAN+rVV10 is typically 20 to 40% too narrow, by our tests, and can be under half the real one."]}, "run_times": {"this_property": ["r²SCAN+rVV10 single point with electric field gradients (10 atoms, 5×5×5 k-mesh): 7 s on 16 vCPUs (AMD EPYC).", "r²SCAN+rVV10 single point (10 atoms, 5×5×5 k-mesh): 81 s on 16 vCPUs (Intel Xeon).", "Together these used 23 vCPU-minutes."]}}